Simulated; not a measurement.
{"formula": "GaV2O5", "space_group": "C2/c", "property": "lattice thermal conductivity", "of": {"temperature_K": 600}, "method": {"name": "the phonons' Boltzmann equation with three-phonon, four-phonon and isotope scattering but none by spins, and wave-like tunnelling between branches, on forces from r²SCAN+U", "program": "The DFT code, phono3py 4.13 and FourPhonon 1.3, with our own scripts for the force constants", "known_error": "In our tests near 300 K, some in PBEsol, crystals that were too anharmonic for this method or had imaginary modes came out at 0.3 to 4 times the measured value."}, "notes": ["The crystal is taken as perfectly ordered, and any mixing of its elements on one kind of site, as in a solid solution, would usually lower the conductivity, and greatly if their masses differ widely.", "The forces are those of the antiferromagnetic state that was calculated, at 0 K. Heat that the spins carry is left out, and so is their scattering of phonons. That scattering would lower the lattice's part, above all where the spins are disordered. In our test at 300 K, MnF₂, MnO and MnTe, and NiO and Fe₂O₃ with a U, came out at 0.7 to 1.4 times their measured conductivities, but Cr₂O₃ at 3.4 times.", "An element's sites are numbered in the order in which the structure lists them.", "Wavevectors q are in the reciprocal axes of the conventional cell.", "The remaining notes are on the crystal's structure and ground state.", "In our tests on oxides, the gap in r²SCAN with a U missed measured ones by 0.5 eV on average, and was about as often too wide as too narrow.", "r²SCAN+U can choose the wrong magnetic order, or give one to a crystal that really has none."], "caution": "Some of these results are doubtful; see the notes after them.", "values": {"conductivity_W_per_m_K": null}, "structure": {"cell": {"a": 7.597, "b": 7.853, "c": 7.428, "beta": 121.1}, "sites": [["Ga", "4e", 0, 0.3705, 0.25], ["V", "4a", 0, 0, 0], ["V", "4c", 0.25, 0.25, 0], ["O", "4e", 0, 0.8911, 0.25], ["O", "8f", 0.0363, 0.2452, 0.0691], ["O", "8f", 0.2189, 0.488, 0.8883]], "relaxed_in": "r²SCAN+U (U = 1 eV on V)", "starting_structure": "a calculated one from the Alexandria database"}, "ground_state": {"method": "r²SCAN+U", "program": "dft", "energy_above_hull_meV_per_atom": 112, "magnetic_order": "antiferromagnetic"}, "notes_on_the_results": {"notes": ["The conductivity isn't settled, since at 600 K the calculated widths of its phonons are on average 8.8% of their frequencies, and we trust this perturbation theory only up to 8%. The fitted force constants give no imaginary phonon.", "The solution itself came to 2.13 W/(m K), as a mean over directions. That and the figures below may be far off, and count as no values. In our tests, crystals that were too anharmonic mostly came out at 0.4 to 0.9 times their measured conductivities, but CuI at 4 times. The force constants were fitted to the forces in 86 randomly displaced supercells, with Born charges found by perturbation theory with PBEsol+U, on the crystal as relaxed in that, with a U of 2.4 eV on V.", "By direction, the solution came to 2.72 W/(m K) along a, 2.34 along b and 1.87 along c, and its principal values are 1.30, 2.34 and 2.74. The lowest lies 8° from the normal to a and b.", "The heat capacity is 3.20 MJ/(m³ K). In displacements as large as classical thermal motion's, the cubic forces are 22% of the harmonic ones. The strongest bonds set that figure, which says little of a loosely held atom. Over all the modes, most of which carry little heat, the phonons' widths are on average 8.8% of their frequencies. Four-phonon collisions make 26% of the scattering of those that carry the heat.", "Half of the heat is carried by phonons below 100 cm⁻¹, and nine tenths below 331, in a spectrum that reaches 891 and whose widest gap runs from 601 to 716. Half is carried by free paths of over 1.7 nm, in modes that hold 2.9% of the heat capacity. Half is carried by phonons that are faster than 3.1 km/s, and half by those that live longer than 0.59 ps. These medians follow whichever modes still carry the heat, so more scattering can raise them. Those figures are of the mean over directions. In the worst one, half of the heat is carried by modes that hold 0.88% of the heat capacity, and the carriers' velocities have a median component that way of 1.8 km/s, and their lifetimes a median of 0.75 ps. In the best, those are 1.9%, 2.4 km/s and 0.57 ps.", "By frequency, in steps of 50 cm⁻¹ from zero, the shares of the heat are 19, 31, 16, 11, 8, 4, 3, 2 and 2%, with 5% above 450. By branch, counted from the lowest at each wavevector, the first 6 carry 15, 22, 10, 11, 3 and 3%, and the other 42 together 37%.", "These are the 8 modes with the largest shares of the heat on this mesh of 490 wavevectors, each with its number of equivalent wavevectors, its frequency, speed and lifetime, and their joint share: branch 2 at q = (1/7, 0, −1/7), ×2, 35 cm⁻¹, 4.8 km/s, 15 ps, 4.2%; branch 4 at q = (0, 1/5, 0), ×2, 62 cm⁻¹, 7.0 km/s, 3.6 ps, 3.0%; branch 2 at q = (0, 0, 1/7), ×2, 30 cm⁻¹, 3.8 km/s, 10 ps, 1.9%; branch 1 at q = (1/7, 1/5, −1/7), ×4, 40 cm⁻¹, 3.5 km/s, 5.7 ps, 1.7%; branch 2 at q = (1/7, 0, 0), ×2, 33 cm⁻¹, 4.6 km/s, 6.6 ps, 1.7%; branch 4 at q = (1/7, 1/5, 0), ×4, 85 cm⁻¹, 6.2 km/s, 1.4 ps, 1.3%; branch 1 at q = (0, 1/5, 1/7), ×4, 42 cm⁻¹, 3.6 km/s, 4.1 ps, 1.3%; branch 1 at q = (1/7, 0, −1/7), ×2, 29 cm⁻¹, 3.9 km/s, 6.1 ps, 1.1%. The modes nearest Γ also stand for the longer waves that the mesh misses, so their shares, and those of the lowest frequencies, depend on the mesh. The four-phonon rates are sampled at random, so the lifetime and share of a mode that is scattered mostly that way can be far off.", "It would be 24% higher without four-phonon scattering, the same with one isotope of each element, and 1% lower by relaxation times, which treat every collision as resisting the flow. Tunnelling between modes gives 44% of it, or 0.94 W/(m K), which is left out of the shares of the heat above. Our own correction for the longest sound waves, which phono3py's mesh samples poorly, gives 6% of the conductivity. In grains of 100 nm, whose walls scatter every phonon, it is 2.04 W/(m K), or 96% as much. That includes 0.94 W/(m K) of tunnelling, which was calculated again with the walls' scattering added to the modes' widths. Of the heat in those grains, tunnelling aside, half is carried below 108 cm⁻¹ and nine tenths below 343, and the lowest three branches carry 44%. With tunnelling, the conductivity within such a grain is 2.58 W/(m K) along a, 2.27 along b and 1.76 along c. Tunnelling isn't calculated again for the mean values without four-phonon scattering and with one isotope of each element, but is held at 0.94 W/(m K).", "By the fitted force constants, the lowest optical mode at Γ is 33 cm⁻¹, with 56% of its kinetic energy on V (43% on V1 and 14% on V2) and 40% on O (21% on O3 and 17% on O2); and the lowest mode of the waves that double the cell, at q = (1/2, 1/2, 0), is 53 cm⁻¹, with 55% of its kinetic energy on V (44% on V1 and 10% on V2) and 37% on O (24% on O2 and 11% on O3). Under 40 cm⁻¹ the fit can be off by tens of cm⁻¹, and can hide a weak instability. A mode can be low because its atoms are heavy, so these shares needn't show which atom is held most loosely.", "At 600 K its phonons are strongly damped. Heat then also shifts their frequencies, which is left out, and can change the value by a third or more.", "A separate calculation of its harmonic spectrum, by frozen waves, found no imaginary mode at its own wavevectors.", "The remaining notes are on the crystal's structure and ground state.", "Another structure of this formula, one from the Materials Project in space group P-1, lies 111 meV per atom below the crystal."]}, "run_times": {"this_property": ["Drawing of randomly displaced supercells: 3 s on 4 vCPUs (Intel Xeon).", "r²SCAN+U single point, 90 runs (spin-polarised): from 23 s (48 atoms, 12 k-points) to 3.8 min (80 atoms, 30 k-points) on 16 vCPUs, summing to 88 min.", "PBEsol+U single point, 4 runs (16 atoms, spin-polarised): from 8 s (32 k-points, light settings) to 16 s (45 k-points) on 4 vCPUs (AMD EPYC), summing to 47 s.", "PBEsol+U single point, 2 runs (16 atoms, spin-polarised): 20 s (256 k-points) and 23 s (200 k-points) on 16 vCPUs.", "PBEsol+U search for the lowest filling of the orbitals, 2 runs (16 atoms, 18 k-points, spin-polarised, light settings): 8 s to 1.9 min each on 4 vCPUs.", "PBEsol+U relaxation (16 atoms, 100 k-points, spin-polarised, 7 steps): 24 s on 16 vCPUs (AMD EPYC).", "PBEsol+U single point with band energies, 2 runs (16 atoms, 200 k-points, spin-polarised): 17 s (bands at 22 k-points) and 34 s (bands at 307 k-points) on 16 vCPUs (AMD EPYC).", "PBEsol+U DFPT permittivity and Born charges with their ground state (16 atoms, 128 k-points, further k-points of its own for the field's response, spin-polarised): 2.6 min on 16 vCPUs (AMD EPYC).", "phono3py and FourPhonon, phonon Boltzmann transport with three-phonon scattering and randomly sampled four-phonon processes, after a fit of force constants to given forces (16 atoms, 490 three-phonon q-points): 6.1 min on 16 vCPUs (Intel Xeon).", "Together these used 26 vCPU-hours."]}}